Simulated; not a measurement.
{"formula": "CePt2", "space_group": "Fd-3m", "property": "phonon-limited electrical resistivity", "method": {"name": "An attempt at harmonic phonons and their coupling to the electrons by linear response in r²SCAN, without spin–orbit coupling, and then at the Boltzmann equation, whose result our own script scales to the converged plasma energy", "program": "dft", "known_error": "In our tests it gave 0.35 to 1.6 times the measured resistivities of 37 compounds, and typically 0.85 times, but no crystal in those tests has f electrons among its bands."}, "notes": ["The remaining notes are on the crystal's structure and ground state.", "r²SCAN leaves the 4f electron of trivalent Ce at the Fermi level, which can make an insulator a metal. A partly filled 4f shell has several states in r²SCAN, and a calculation can end in one that is up to 0.1 eV per atom above the lowest.", "r²SCAN can give a metal moments that are too large, or that the real one lacks, and can choose the wrong order."], "caution": "Some of these results are doubtful; see the notes after them.", "values": {"resistivity_300K_microohm_cm": null}, "structure": {"origin_choice": 2, "cell": {"a": 7.761}, "sites": [["Ce", "8a", 0.125, 0.125, 0.125], ["Pt", "16d", 0.5, 0.5, 0.5]], "relaxed_in": "r²SCAN", "starting_structure": "a calculated one from the Materials Project"}, "ground_state": {"method": "r²SCAN", "program": "dft", "energy_above_hull_meV_per_atom": 0, "magnetic_order": "ferromagnetic"}, "notes_on_the_results": {"notes": ["No value is given. The ground state has moments, which a run in PBEsol didn't keep, and this calculation is of the crystal without them.", "It is a semimetal or a poor metal, with a plasma energy of 1.0 eV in r²SCAN, whose few carriers depend too much on the functional and the mesh. The run for the linear response has 5.4 times as many states at the Fermi level as the ground state's, so its coupling could be that of another state. Relaxed again, its volume is 1.9% smaller. Its Fermi surface has features that are too fine for the mesh. The run's numbers follow all the same. They may be far off.", "The DFT code relaxed the crystal again in r²SCAN, where its volume is 1.9% smaller. Linear response gave its harmonic phonons and their coupling to the electrons, on a mesh that stands for a supercell 13 Å wide. The electrons' smearing of 0.4 eV, with which the phonons were calculated, can hide a weak charge-density wave. For the sums over the Fermi surface, the phonons and their coupling were interpolated onto a much denser mesh.", "By the Boltzmann equation, phonons give a perfect crystal 77.5 μΩ cm at 300 K.", "Carriers, in r²SCAN: a plasma energy of 0.98 eV, 2.42 states per eV per atom at the Fermi level, and a root mean square speed of 0.05 × 10⁶ m/s.", "Scattering: λ = 0.16, and λ_tr = 0.19 with each collision counted by how much it turns the current. Half of λ_tr comes from phonons under 9.0 meV. The lifetime, by Drude's formula, is 65.9 fs.", "In μΩ cm, the resistivity is 1207 λ_tr over the square of the plasma energy in eV, times 0.99 for how fully 300 K excites the phonons, and times 0.32 for the rest: the current favours the states that scatter least, and the bands change within kT of the Fermi level. With only the temperature and the phonons' excitation changed, as in Ziman's formula, it rises by 0.342% per K at 300 K, and falls to 16.8 μΩ cm at 77 K, where that formula errs high. Half of the resistivity at 77 K comes from phonons under 8.4 meV.", "The mean free path, weighted by the current, is 2.29 nm. That is so short that a real crystal's resistivity would begin to saturate, below this value. A square wire 8 nm wide along an edge of the cubic cell would have 92.3 μΩ cm, if its walls scatter every electron diffusely. Wires in other directions may differ: in our two tests on cubic metals, they gave up to 7% more in NiAl, and about twice as much in ReO₃.", "By Drude's formula, the resistivity is scaled from the plasma energy on the Fermi surface's mesh to the converged one. The mean free path isn't scaled, and its change with the mesh isn't given. With an eighth of the points on the mesh for the Fermi surface, the resistivity comes out 3% higher, and the wire's differs by 3%. The density of states on the mesh for the Fermi surface is 4% below the converged one, so λ is probably about as much too low. The figure that is given for the states at the Fermi level is the converged one, and not the mesh's. The phonons' own mesh wasn't refined. At q = (0.5, 0.5, 0.5) in the reciprocal axes of the cell that is given, where a distortion would double the primitive cell, the phonons are merely interpolated, so an instability there could be missed.", "Spin fluctuations are left out, and if they are strong here they would add to the resistivity. r²SCAN treats the f electrons of Ce as ordinary band electrons, which is wrong where they are nearly localised. Their repulsion, which is left out, makes them heavier and scatters the carriers, so the real resistivity may be several times higher. Spin–orbit coupling is left out, which may matter with Ce and Pt.", "The remaining notes are on the crystal's structure and ground state.", "Spin–orbit coupling takes the ground state's density of states at the Fermi level from 0.45 to 0.65 per eV per atom. So large a change may come from a sharp peak, and is then unreliable."]}, "run_times": {"this_property": ["r²SCAN single point, 2 runs (6 atoms): 3 s (5×5×5 k-mesh) and 4 s (9×9×9 k-mesh) on 4 vCPUs (AMD EPYC).", "r²SCAN relaxation (6 atoms, 7×7×7 k-mesh, 5 steps): 6 s on 4 vCPUs (AMD EPYC).", "r²SCAN DFPT electron–phonon coupling with its ground state, Boltzmann resistivity and Eliashberg equations (6 atoms, 128 k-points, 16-point q-mesh, 3,456-point fine k- and q-mesh): 43 min on 16 vCPUs (Intel Xeon).", "Together these used 11 vCPU-hours."]}}